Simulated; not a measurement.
{"series": "A metal's adatom takes a ligand from the terrace and desorbs (the metal and its face: W on W(110); the element that it takes: F; the atoms of that element that it already has: 1; its other ligands, which are O atoms: 2)", "what_changes": "the atoms of that element on the cell's terrace", "about": "These values are gathered from the members' own records, and the series may have further members that aren't given here. A pair of members is compared in the methods that have both. The methods disagree on it if two put it in opposite orders, each by more than any stated margin, and it's otherwise too close to tell if one is within that margin. Signs are counted likewise. A percentage is null where the mean size is within the margin. Agreement between methods doesn't show that they're right.", "quantities": [{"quantity": "the barrier to the ligand's uptake, from the lowest earlier minimum, in eV", "methods_and_checks": ["Plane-wave PAW DFT on slabs in the DFT code, with no zero-point terms. A learned potential proposed the structures, r²SCAN+rVV10 converged them, and any other method is a single point on those. This sort of step hasn't been checked against measurements. In a related check of 14 measured bonds of H, O, Cl and I atoms to metals, r²SCAN+rVV10 overbound by a mean 12% (28% in the four with a halogen), where RPBE erred by 5%. RPBE has no dispersion term, so can put a state that dispersion binds, as it does a large adsorbed molecule, far too high. The methods' agreement is therefore also counted without it. Each member's path starts from just one arrangement. So a difference of several tenths of an eV, or as much as a barrier itself, may only reflect the side from which the ligand comes, or a missed path."], "members": [{"member": "1", "note": "It counts from a form of the surface 0.10 eV below the prepared one. The barrier's saddle is that of the approach across the terrace, with the new bond's atoms still 3.3 Å apart. The barrier counts from before a move of 3.5 Å to the path's start, whose own saddle wasn't located. ", "r²SCAN+rVV10": 0.35, "rev-vdW-DF2": 0.24, "RPBE": -0.05}, {"member": "4", "note": "It counts from a form of the surface 0.14 eV below the prepared one. The barrier's saddle is that of the approach across the terrace, with the new bond's atoms still 3.3 Å apart.", "r²SCAN+rVV10": 0.54, "rev-vdW-DF2": 0.43}, {"member": "9", "note": "Its own record lists a doubt. It counts from a form of the surface 0.28 eV below the prepared one. The barrier's saddle is that of the approach across the terrace, with the new bond's atoms still 3.5 Å apart.", "r²SCAN+rVV10": 0.34, "rev-vdW-DF2": 0.28, "RPBE": 0.08}]}, {"quantity": "the reaction energy of the ligand's uptake, to the lowest adsorbed product found, in eV", "methods_and_checks": ["Plane-wave PAW DFT on slabs in the DFT code, with no zero-point terms. A learned potential proposed the structures, r²SCAN+rVV10 converged them, and any other method is a single point on those. This sort of step hasn't been checked against measurements. In a related check of 14 measured bonds of H, O, Cl and I atoms to metals, r²SCAN+rVV10 overbound by a mean 12% (28% in the four with a halogen), where RPBE erred by 5%. RPBE has no dispersion term, so can put a state that dispersion binds, as it does a large adsorbed molecule, far too high. The methods' agreement is therefore also counted without it."], "members": [{"member": "1", "note": "It counts from a form of the surface 0.10 eV below the prepared one.", "r²SCAN+rVV10": 0.09, "rev-vdW-DF2": 0.02}, {"member": "4", "note": "It counts from a form of the surface 0.14 eV below the prepared one.", "r²SCAN+rVV10": 0.23, "RPBE": 0.01}, {"member": "9", "note": "Its own record lists a doubt. It counts from a form of the surface 0.28 eV below the prepared one.", "r²SCAN+rVV10": 0.0, "rev-vdW-DF2": -0.02}]}, {"quantity": "the desorption energy of the lowest adsorbed product found, in eV", "methods_and_checks": ["Plane-wave PAW DFT on slabs in the DFT code, with no zero-point terms. A learned potential proposed the structures, r²SCAN+rVV10 converged them, and any other method is a single point on those. This sort of step hasn't been checked against measurements. In a related check of 14 measured bonds of H, O, Cl and I atoms to metals, r²SCAN+rVV10 overbound by a mean 12% (28% in the four with a halogen), where RPBE erred by 5%. RPBE has no dispersion term, so can put a state that dispersion binds, as it does a large adsorbed molecule, far too high. The methods' agreement is therefore also counted without it."], "members": [{"member": "1", "r²SCAN+rVV10": 4.39, "rev-vdW-DF2": 3.85, "RPBE": 2.51}, {"member": "4", "r²SCAN+rVV10": 4.4, "rev-vdW-DF2": 3.8, "RPBE": 2.32}, {"member": "9", "note": "Its own record lists a doubt.", "r²SCAN+rVV10": 4.38, "rev-vdW-DF2": 3.44, "RPBE": 1.86}], "agreement": {"margin": 0.03, "all methods but RPBE": {"on_each_member's_sign": {"agree": 3, "disagree": 0}, "on_each_pair's_order": {"agree": 0, "disagree": 0, "too_close_to_tell": 3}}, "all methods": {"on_each_member's_sign": {"agree": 3, "disagree": 0}, "on_each_pair's_order": {"agree": 0, "disagree": 0, "too_close_to_tell": 3}}, "rev-vdW-DF2 against r²SCAN+rVV10": {"on_each_member's_sign": {"agree": 3, "disagree": 0}, "on_each_pair's_order": {"agree": 0, "disagree": 0, "too_close_to_tell": 3}, "mean_difference": -0.693, "mean_absolute_difference_as_percent_of_the_mean_size": 15.8, "mean_absolute_difference_in_changes_between_members_as_percent_of_their_mean_size": null}, "RPBE against r²SCAN+rVV10": {"on_each_member's_sign": {"agree": 3, "disagree": 0}, "on_each_pair's_order": {"agree": 0, "disagree": 0, "too_close_to_tell": 3}, "mean_difference": -2.16, "mean_absolute_difference_as_percent_of_the_mean_size": 49.2, "mean_absolute_difference_in_changes_between_members_as_percent_of_their_mean_size": null}}}, {"quantity": "the reaction energy, to the product in the gas, in eV", "methods_and_checks": ["Plane-wave PAW DFT on slabs in the DFT code, with no zero-point terms. A learned potential proposed the structures, r²SCAN+rVV10 converged them, and any other method is a single point on those. This sort of step hasn't been checked against measurements. In a related check of 14 measured bonds of H, O, Cl and I atoms to metals, r²SCAN+rVV10 overbound by a mean 12% (28% in the four with a halogen), where RPBE erred by 5%. RPBE has no dispersion term, so can put a state that dispersion binds, as it does a large adsorbed molecule, far too high. The methods' agreement is therefore also counted without it."], "members": [{"member": "1", "note": "It counts from a form of the surface 0.10 eV below the prepared one.", "r²SCAN+rVV10": 4.48, "rev-vdW-DF2": 3.87, "RPBE": 2.34}, {"member": "4", "note": "It counts from a form of the surface 0.14 eV below the prepared one.", "r²SCAN+rVV10": 4.63, "rev-vdW-DF2": 3.95, "RPBE": 2.33}, {"member": "9", "note": "Its own record lists a doubt. It counts from a form of the surface 0.28 eV below the prepared one.", "r²SCAN+rVV10": 4.38, "rev-vdW-DF2": 3.42, "RPBE": 1.66}], "agreement": {"margin": 0.03, "all methods but RPBE": {"on_each_member's_sign": {"agree": 3, "disagree": 0}, "on_each_pair's_order": {"agree": 3, "disagree": 0}}, "all methods": {"on_each_member's_sign": {"agree": 3, "disagree": 0}, "on_each_pair's_order": {"agree": 2, "disagree": 0, "too_close_to_tell": 1}}, "rev-vdW-DF2 against r²SCAN+rVV10": {"on_each_member's_sign": {"agree": 3, "disagree": 0}, "on_each_pair's_order": {"agree": 3, "disagree": 0}, "mean_difference": -0.75, "mean_absolute_difference_as_percent_of_the_mean_size": 16.7, "mean_absolute_difference_in_changes_between_members_as_percent_of_their_mean_size": 140.0}, "RPBE against r²SCAN+rVV10": {"on_each_member's_sign": {"agree": 3, "disagree": 0}, "on_each_pair's_order": {"agree": 2, "disagree": 0, "too_close_to_tell": 1}, "mean_difference": -2.39, "mean_absolute_difference_as_percent_of_the_mean_size": 53.1, "mean_absolute_difference_in_changes_between_members_as_percent_of_their_mean_size": 232.0}}}]}